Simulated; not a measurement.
{"formula": "Mg2SnSiP4", "space_group": "I-4", "property": "point defect", "of": {"defect": "Pr on Mg's site", "site": ["Mg", "2c", 0, 0.5, 0.25]}, "method": {"name": "r²SCAN supercell at one k-point, searched from several starting structures in PBEsol, corrected for its size, and set against HSE06's band edges, with the 4f electrons of Pr held in the core, as many as Pr³⁺ has", "program": "VASP 6.6.1, with our DFT code for the band edges and the permittivity, and pydefect 0.10.1 for the correction", "known_error": "This sort of defect wasn't checked systematically, but donors' levels deeper than 0.1 eV were 0.4 eV from measured ones on average, and anion vacancies' 0.6 eV; any level at which the 4f shell of Pr gains or loses an electron is missing, and so is any charge that needs one; formation energies were 0.5 eV off for Schottky and Frenkel pairs, nearly all in halides, and a like calculation of neutral oxygen vacancies was 0.8 eV off."}, "notes": ["The 4f electrons of Pr are held in the core, so any band edge, level or trapping that they would bring is left out.", "The remaining notes are on the crystal's structure and ground state.", "The gap in r²SCAN is typically 20 to 30% too narrow, by our tests."], "caution": "Some of these results are doubtful; see the notes after them.", "values": {"host_band_gap_eV": 2.34, "stable_charges": [1, 0, -1], "transition_levels": [{"charges": "+1/0", "above_valence_band_eV": 2.1, "below_conduction_band_eV": 0.24}, {"charges": "0/-1", "above_valence_band_eV": 2.1, "below_conduction_band_eV": 0.24}], "formation_energy_with_fermi_level_at_valence_band_top_eV": {"+1": 0.49, "0": 2.59, "-1": 4.69}, "formation_energy_with_fermi_level_in_mid_gap_eV": 1.66, "growth_for_these_energies": {"favours_the_defect": "most", "chemical_potentials_from_elements_at_0_K_eV": {"Pr": -3.36, "Mg": -1.32}, "in_equilibrium_with": ["elemental Sn", "solid MgSiP₂ from the Materials Project", "solid MgP₄ from the Materials Project", "solid PrP from the Materials Project"]}, "unpaired_electrons_outside_4f_shells": {"+1": 0, "0": 1, "-1": 0}, "capture_of_a_carrier": {"charge_before": 0, "captures": "hole", "zero_phonon_line_eV": 2.1, "relaxation_energy_eV": 0.1, "mean_phonon_energy_meV": null, "huang_rhys_factor": null, "classical_barrier_to_nonradiative_capture_eV": null, "emission_peak_if_radiative_eV": 2.0, "emission_width_at_300_K_eV": 0.17}}, "structure": {"cell": {"a": 5.8, "c": 10.888}, "sites": [["Mg", "2a", 0, 0, 0], ["Mg", "2c", 0, 0.5, 0.25], ["Sn", "2b", 0, 0, 0.5], ["Si", "2d", 0, 0.5, 0.75], ["P", "8g", 0.2287, 0.273, 0.8661]], "relaxed_in": "r²SCAN", "starting_structure": "a calculated one from the Open Quantum Materials Database"}, "ground_state": {"method": "r²SCAN", "program": "our DFT code", "energy_above_hull_meV_per_atom": 4, "magnetic_order": "none"}, "notes_on_the_results": {"notes": ["Charges from +1 to −1 were calculated, in a supercell of 48 atoms whose images lie 10.7 Å apart. There, at one mean-value k-point, away from Γ, VASP relaxed ten defect structures with PBEsol, and then, with r²SCAN, the best at each charge that the defect held. A relaxation stops, often at its first step in the second functional, once it is predicted to gain under 4 meV more in the first or 8 meV in the second, and that gain is counted. One that runs out of steps may have up to 50 meV left. The size correction (after Kumagai and Oba) uses a static permittivity of 10.3 to 10.9 by axis. Of two sites it is on the one that is lowest at a charge of +1, by 0.22 eV in PBEsol. Its other charges were started only there, and on another site its levels may differ.", "Aligned by the mean electrostatic potential, HSE06's valence-band top lies 0.29 eV below r²SCAN's, and its conduction-band bottom 0.08 eV above r²SCAN's, whose gap is 1.97 eV with the supercell's settings. These values leave out spin–orbit coupling, which hardly changes the ground state's gap. Unless it is said below, a deep level stays put while those edges move, so its depth changes by that edge's shift.", "At a charge of +1, it has 4 P at 2.80 Å, where Mg had 4 P at 2.57 Å. At a charge of 0, with one unpaired electron and 50% of the atoms' spin on one Pr, it has 4 P at 2.81 Å, where Mg had 4 P at 2.57 Å. At a charge of −1, it has 4 P at 2.78 to 2.93 Å and 1 Sn at 3.33 Å, where Mg had 4 P at 2.57 Å, and lies 0.5 Å off the site.", "These energies put the crystal 4 meV per atom above its competing phases of other formulas, which is within the functional's error, so it is taken as level with them, which narrows the chemical potentials' range or fixes them.", "At a charge of 0 the defect can capture a hole from the valence-band top, which frees 2.10 eV. The atoms then move, by 2.7 amu^½ Å in mass-weighted distance, and give 0.10 eV to phonons, so the emission peaks at 2.00 eV. Of that relaxation, 0.05 eV is the correction for the cell's size, mostly for the ions' polarisation beyond it. The motion and its forces are only those within the cell. They relax too little within the cell for the phonons' energy to be told from noise, but by a classical estimate the band is 0.17 eV wide at half its height at 300 K. As it came, that energy is 25 meV, for a Huang–Rhys factor of 4.0, which is only for information. The two states' parabolas cross 10.1 eV up, which is the classical barrier to capture without light. Any error in HSE06's gap passes into these energies. This isn't the light of a transition within Pr's own d or f shells, which wasn't calculated. With so little relaxation the barrier can't be told from noise either. In our tests in GaN, this method's emission peaks were 0.15 to 0.9 eV too low.", "The charge 0 is stable by only 0.01 eV, which is within this method's error, so it may not be stable at all. Only the nearest neighbours are listed, so longer bonds may be left out."]}, "run_times": {"this_property": ["Our DFT code, r²SCAN single point (8 atoms, 4×4×4 k-mesh): 6 s on 4 vCPUs (AMD EPYC).", "Our DFT code, HSE06 single point with band energies (8 atoms, 4×4×4 k-mesh, bands at 2 k-points): 41 s on 16 vCPUs (AMD EPYC).", "Our DFT code, r²SCAN single point with band energies (8 atoms, 5×5×5 k-mesh, bands at 4 k-points): 9 s on 4 vCPUs (AMD EPYC).", "Our DFT code, r²SCAN DFPT Γ-point phonons, permittivity and Born charges with their ground state (8 atoms, 75 k-points, further k-points of its own for the field's response): 23 s on 16 vCPUs (AMD EPYC).", "pydefect, finite-size charge corrections, 12 runs: 2 to 3 s each on 4 vCPUs (AMD EPYC), summing to 25 s.", "Its runs, timed or not, include those on the perfect crystal, and any on an element, but not those behind its hull of competing phases."]}}